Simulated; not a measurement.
{"subject": "Diffusion of Ni along the coincidence interface of Mo(110) with Si-terminated 3C-SiC(111)", "series": ["Solutes and the host's own atoms diffusing along the coincidence interface of Mo(110) with Si-terminated 3C-SiC(111), in which the moving element changes", "Diffusion of Ni along interfaces of Mo (bcc), in which the liner or cap changes"], "method": "Plane-wave PAW r²SCAN, at a cutoff of 480 eV, with no spin–orbit coupling, zero-point energy, tunnelling or entropy. The periodic cell has 150 sites and one defect, 8.2 Å from its images. Its size is fixed, as are the atoms at its second interface, 13.0 Å away through the Mo and 10.1 Å on the other side. The perfect crystal's cell has 128 sites, and meshes that are about as dense. A learned potential proposed the defect's forms and the hops between them, some of several atoms at once, from 4.5 Å into the Mo, where heights are negative, to 1.0 Å beyond the interface. The guest wasn't tried on the sites of the SiC or inside that, where it may lie lower. An optimiser of ours then relaxed on r²SCAN's forces the forms that might be lowest, and the forms and saddles of the lowest routes, aiming at 0.03 eV/Å, on 5 k-points and with a Gaussian smearing of 0.25 eV. Hops in which atoms pass from site to site in a ring round the cell were left out. Each relaxed hop was traced from end to end, in steps that move no atom by more than about 1 Å, so a short one may have no points but its ends and its top. No frequencies were calculated. Each energy is a single point on 30 k-points, with a search for lower electronic states, extrapolated from a smearing of 0.15 eV. There the program solves a few k-points and interpolates to the rest, and the search's trials take a coarser mesh. The other methods are such single points on r²SCAN's deciding structures, on 30 k-points, scaled to their own volume of Mo: PBEsol (390 eV, lengths × 0.9932) and RPBE (390 eV, lengths × 1.008). Lengths, charges and moments are r²SCAN's. A route is a chain of hops that carries Ni on without end, at least partly along the named direction, and its migration barrier is its highest point over that defect's lowest form. A guest and its vacancy or extra atom travel together, within about half the cell's width, so routes on which they part are left out. Each activation energy counts from the lowest state in its own cell, so where the interface binds the mover it can have a higher one than the crystal and still carry more. An activation energy adds the cost of forming that defect from the lowest state of Ni in the same cell, with the host's atoms taken from or given to the perfect crystal.", "known_errors": "In random cases without a gap, a second search, twice as hard and on another potential, changed the easiest direction's value by 0.03 eV on average (2% of the mean value), and by over 0.1 eV in 4 of 32, and the other direction's by 0.02 eV on average (1% of the mean value), and by over 0.1 eV in 3 of 32. In tests, mostly of metals' grain boundaries, a new search in a cell of about twice the area changed the easiest direction's value by 0.15 eV on average (8% of the mean value), and by over 0.1 eV in 7 of 12, and the other direction's by 0.13 eV on average (6% of the mean value), and by over 0.1 eV in 3 of 11. One ordered boundary or interface at 0 K isn't a real one, which is more disordered and has many routes.", "lab_check": "This sort missed its lab check, of activation energies along wires' interfaces. Differences between liners or caps were off by 0.39 eV, or 128% of their measured size. Real liners and caps are often amorphous, and ours are crystals.", "clean_interface": {"method": "r²SCAN", "surface_cells_of_wire_and_partner": [6, 5], "angle_between_their_shortest_lattice_vectors_deg": 19.5, "wire_strain_percent": 0, "partner_principal_strains_percent": [2.3, 0.2], "wire_thickness_A": 13.0, "partner_thickness_A": 10.2, "wire_atoms_in_a_full_layer": 12, "wire_atoms_added_at_the_interface": -2, "wires_outer_layers": [{"atoms": 10, "spacing_from_the_partners_first_layer_A": 1.9}], "pairs_across_the_interface": {"Mo-C": {"shortest_A": 2.52, "within_2.76_A": {"pairs_per_nm2": 11.9, "mean_A": 2.53}}, "Mo-Si": {"shortest_A": 2.52, "within_3.18_A": {"pairs_per_nm2": 35.6, "mean_A": 2.62}}}, "work_of_separation_J_m2": 4.15, "parted_face": "The faces keep the interface's own arrangement or number of atoms, so they aren't both perfect.", "work_of_adhesion_against_a_perfect_face_J_m2": 3.71, "work_of_parting_one_layer_within_the_wire_J_m2": 5.89, "found_by": "learned potentials' searches over translations and the number of the wire's atoms, with the lowest forms relaxed in r²SCAN. The orientation and termination were chosen, and the interface was kept sharp."}, "in_the_perfect_crystal": [{"defect": "Ni on a site", "searched": {"PET-MAD": {"starts": 5, "forms": 1}, "r²SCAN": {"forms": 1}}, "forms": [{"form": "A", "Ni": {"neighbours_A": {"Mo": [2.73, 2.73, 2.73, 2.74, 2.74, 2.74, 2.74, 2.74, 3.09, 3.09, 3.1, 3.1, 3.1, 3.1]}, "next_atom_beyond_those_A": 4.44, "Voronoi_volume_A3": 15.5, "from_the_nearest_Mo_site_A": 0.01, "Bader_charge_e": -0.45, "moment_muB": -0.0}, "over_the_lowest_form_eV": {"r²SCAN": 0.0}}], "lowest_form_over_the_lowest_state_of_Ni_here_eV": {"r²SCAN": 0.0, "PBEsol": 0.0, "RPBE": 0.0}}, {"defect": "Ni in place of Mo, with one Mo vacancy", "searched": {"PET-MAD": {"starts": 25, "forms": 6, "paths": 13}, "r²SCAN": {"forms": 5, "paths": 2}}, "forms": [{"form": "A", "Ni": {"neighbours_A": {"Mo": [2.71, 2.71, 2.72, 2.72, 2.73, 2.73, 2.73, 3.08, 3.08, 3.08, 3.1, 3.1, 3.1]}, "next_atom_beyond_those_A": 4.43, "Voronoi_volume_A3": 16.8, "from_the_nearest_Mo_site_A": 0.01, "Bader_charge_e": -0.47, "moment_muB": -0.0}, "emptiest_Mo_site_before_it_was_emptied": {"neighbours_A": {"Mo": [2.73, 2.73, 2.73, 2.73, 2.73, 2.73, 2.73, 2.73, 3.15, 3.15, 3.15, 3.15, 3.15, 3.15]}, "next_atom_beyond_those_A": 4.46, "Voronoi_volume_A3": 15.6}, "nearest_atom_to_that_site_now_A": 2.66, "Ni_to_that_A": 2.73, "over_the_lowest_form_eV": {"r²SCAN": 0.0}}, {"form": "B", "Ni": {"neighbours_A": {"Mo": [2.7, 2.71, 2.71, 2.71, 2.74, 2.74, 2.74, 2.74, 3.08, 3.09, 3.09, 3.09, 3.12]}, "next_atom_beyond_those_A": 4.41, "Voronoi_volume_A3": 15.7, "from_the_nearest_Mo_site_A": 0.01, "Bader_charge_e": -0.54, "moment_muB": -0.0}, "emptiest_Mo_site_before_it_was_emptied": {"neighbours_A": {"Mo": [2.73, 2.73, 2.73, 2.73, 2.73, 2.73, 2.73, 2.73, 3.15, 3.15, 3.15, 3.15, 3.15, 3.15]}, "next_atom_beyond_those_A": 4.46, "Voronoi_volume_A3": 15.6}, "nearest_atom_to_that_site_now_A": 2.7, "Ni_to_that_A": 3.14, "over_the_lowest_form_eV": {"r²SCAN": 0.31}}], "lowest_form_over_the_lowest_state_of_Ni_here_eV": {"r²SCAN": 2.83, "PBEsol": 2.77, "RPBE": 2.55}, "main_hops": [{"hop": 1, "between_forms": ["A", "A"], "atoms_that_move_A": [["Ni", 2.74]], "Ni_at_the_top": {"neighbours_A": {"Mo": [2.62, 2.62, 2.62, 2.62, 2.62, 2.62]}, "next_atom_beyond_those_A": 3.37, "Voronoi_volume_A3": 18.7, "Bader_charge_e": -0.35, "moment_muB": 0.17}, "top_over_its_two_ends_eV": {"r²SCAN": [0.74, 0.74]}, "top_over_the_lowest_form_eV": {"r²SCAN": 0.74}}, {"hop": 2, "between_forms": ["A", "B"], "atoms_that_move_A": [["Mo", 2.63]], "Mo_at_the_top": {"neighbours_A": {"Mo": [2.58, 2.59, 2.73, 2.73, 2.75], "Ni": [2.61]}, "next_atom_beyond_those_A": 3.11, "Voronoi_volume_A3": 19.0, "Bader_charge_e": 0.18, "moment_muB": 0.0}, "top_over_its_two_ends_eV": {"r²SCAN": [1.22, 0.91]}, "top_over_the_lowest_form_eV": {"r²SCAN": 1.22}}], "lowest_route_in_any_direction": {"hops_in_a_repeat": 5, "repeat_A": 2.74, "highest_hop": 2, "migration_barrier_eV": {"r²SCAN": 1.22, "PBEsol": 1.09, "RPBE": 1.08}}}, {"defect": "Ni as an interstitial, or on a site beside an interstitial Mo atom", "searched": {"PET-MAD": {"starts": 62, "forms": 6, "paths": 277}, "r²SCAN": {"forms": 1, "paths": 1, "further_tops_looked_at": 6}}, "forms": [{"form": "A", "Ni": {"neighbours_A": {"Mo": [2.18, 2.18, 2.18, 2.18]}, "next_atom_beyond_those_A": 2.81, "Voronoi_volume_A3": 12.2, "from_the_nearest_Mo_site_A": 1.75, "Bader_charge_e": -0.78, "moment_muB": 0.0}, "over_the_lowest_form_eV": {"r²SCAN": 0.0}}], "lowest_form_over_the_lowest_state_of_Ni_here_eV": {"r²SCAN": 4.49, "PBEsol": 4.59, "RPBE": 4.41}, "main_hops": [{"hop": 1, "between_forms": ["A", "A"], "atoms_that_move_A": [["Ni", 2.21]], "Ni_at_the_top": {"neighbours_A": {"Mo": [2.11, 2.17, 2.19, 2.45, 2.48]}, "next_atom_beyond_those_A": 3.02, "Voronoi_volume_A3": 12.6, "Bader_charge_e": -0.74, "moment_muB": 0.0}, "top_over_its_two_ends_eV": {"r²SCAN": [0.07, 0.07]}, "top_over_the_lowest_form_eV": {"r²SCAN": 0.07}}], "lowest_route_in_any_direction": {"hops_in_a_repeat": 2, "repeat_A": 3.15, "highest_hop": 1, "migration_barrier_eV": {"r²SCAN": 0.07, "PBEsol": 0.06, "RPBE": 0.05}}}], "at_the_interface": [{"defect": "Ni on a site", "searched": {"PET-MAD": {"starts": 27, "forms": 12}, "r²SCAN": {"forms": 4}}, "forms": [{"form": "A", "Ni": {"height_A": -0.71, "neighbours_A": {"C": [2.34], "Si": [2.41, 2.44, 2.45], "Mo": [2.44]}, "next_atom_beyond_those_A": 2.86, "Voronoi_volume_A3": 15.8, "from_the_nearest_Mo_site_A": 0.34, "Bader_charge_e": -0.28, "moment_muB": 0.0}, "over_the_lowest_form_eV": {"r²SCAN": 0.0}}, {"form": "B", "Ni": {"height_A": -3.51, "neighbours_A": {"Mo": [2.41, 2.49, 2.53, 2.68, 2.7, 2.72, 2.76, 2.89, 2.9, 3.04, 3.14]}, "next_atom_beyond_those_A": 3.7, "Voronoi_volume_A3": 14.7, "from_the_nearest_Mo_site_A": 0.36, "Bader_charge_e": -0.66, "moment_muB": 0.0}, "over_the_lowest_form_eV": {"r²SCAN": 0.08}}, {"form": "C", "Ni": {"height_A": -0.74, "neighbours_A": {"C": [2.38], "Si": [2.42, 2.44, 2.47], "Mo": [2.47]}, "next_atom_beyond_those_A": 2.86, "Voronoi_volume_A3": 15.8, "from_the_nearest_Mo_site_A": 0.28, "Bader_charge_e": -0.29, "moment_muB": 0.0}, "over_the_lowest_form_eV": {"r²SCAN": 0.1}}], "lowest_form_over_the_lowest_state_of_Ni_here_eV": {"r²SCAN": 0.0, "PBEsol": 0.0, "RPBE": 0.0}}, {"defect": "Ni in place of Mo, with one Mo vacancy", "not_calculated": "The learned potential put this defect's forms, and any routes that it found, over 1 eV above another's."}, {"defect": "Ni as an interstitial, or on a site beside an interstitial Mo atom", "searched": {"PET-MAD": {"starts": 267, "forms": 61, "paths": 424}, "r²SCAN": {"forms": 10, "paths": 12, "further_tops_looked_at": 11}}, "forms": [{"form": "A", "Ni": {"height_A": -1.33, "neighbours_A": {"Si": [2.31], "Mo": [2.34, 2.34, 2.52, 2.56, 2.67, 2.85, 2.87, 2.93]}, "next_atom_beyond_those_A": 3.32, "Voronoi_volume_A3": 13.6, "from_the_nearest_Mo_site_A": 1.72, "Bader_charge_e": -0.76, "moment_muB": 0.0}, "over_the_lowest_form_eV": {"r²SCAN": 0.0}}, {"form": "B", "Ni": {"height_A": -1.33, "neighbours_A": {"Si": [2.22], "Mo": [2.39, 2.4, 2.46, 2.54, 2.57, 2.73]}, "next_atom_beyond_those_A": 3.06, "Voronoi_volume_A3": 13.8, "from_the_nearest_Mo_site_A": 1.55, "Bader_charge_e": -0.78, "moment_muB": 0.0}, "host_atoms_well_off_their_sites": 1, "over_the_lowest_form_eV": {"r²SCAN": 0.09}}, {"form": "C", "Ni": {"height_A": -1.23, "neighbours_A": {"Mo": [2.34, 2.36, 2.39, 2.61, 2.65, 2.76], "Si": [2.68, 2.73, 2.89]}, "next_atom_beyond_those_A": 3.17, "Voronoi_volume_A3": 13.7, "from_the_nearest_Mo_site_A": 1.66, "Bader_charge_e": -0.57, "moment_muB": 0.0}, "over_the_lowest_form_eV": {"r²SCAN": 0.43}}, {"form": "D", "Ni": {"height_A": -1.17, "neighbours_A": {"Si": [2.41, 2.73], "Mo": [2.5, 2.55, 2.56, 2.65, 2.75, 2.82, 2.96], "C": [3.04]}, "next_atom_beyond_those_A": 3.12, "Voronoi_volume_A3": 14.6, "from_the_nearest_Mo_site_A": 1.06, "Bader_charge_e": -0.52, "moment_muB": 0.0}, "Mo_atom_farthest_off_a_site": {"height_A": -1.34, "neighbours_A": {"Si": [2.44], "Mo": [2.49, 2.5, 2.6, 2.63], "Ni": [2.65]}, "next_atom_beyond_those_A": 2.96, "Voronoi_volume_A3": 15.4, "from_the_nearest_Mo_site_A": 1.42}, "Ni_to_that_A": 2.65, "host_atoms_well_off_their_sites": 2, "over_the_lowest_form_eV": {"r²SCAN": 0.62}}, {"form": "E", "Ni": {"height_A": -1.29, "neighbours_A": {"Si": [2.27], "Mo": [2.54, 2.55, 2.6, 2.74, 2.79, 2.81, 2.85]}, "next_atom_beyond_those_A": 3.01, "Voronoi_volume_A3": 15.5, "from_the_nearest_Mo_site_A": 1.28, "Bader_charge_e": -0.56, "moment_muB": 0.0}, "Mo_atom_farthest_off_a_site": {"height_A": -1.28, "neighbours_A": {"Mo": [2.57, 2.59, 2.62, 2.62, 2.7, 2.95, 3.04], "Si": [2.73, 2.75, 3.15], "Ni": [2.79]}, "next_atom_beyond_those_A": 3.23, "Voronoi_volume_A3": 15.1, "from_the_nearest_Mo_site_A": 1.46}, "Ni_to_that_A": 2.79, "host_atoms_well_off_their_sites": 3, "over_the_lowest_form_eV": {"r²SCAN": 0.97}}, {"form": "F", "Ni": {"height_A": -1.15, "neighbours_A": {"Mo": [2.25, 2.3, 2.54, 2.63, 2.7], "Si": [2.32]}, "next_atom_beyond_those_A": 2.88, "Voronoi_volume_A3": 13.5, "from_the_nearest_Mo_site_A": 1.23, "Bader_charge_e": -0.72, "moment_muB": 0.0}, "host_atoms_well_off_their_sites": 1, "over_the_lowest_form_eV": {"r²SCAN": 1.05}}], "lowest_form_over_the_lowest_state_of_Ni_here_eV": {"r²SCAN": 0.19, "PBEsol": 0.28, "RPBE": 0.29}, "main_hops": [{"hop": 1, "between_forms": ["one that isn't listed", "one that isn't listed"], "atoms_that_move_A": [["Mo", 2.34], ["Mo", 1.67], ["Mo", 1.52]], "Mo_at_the_top": {"height_A": -1.15, "neighbours_A": {"Ni": [2.26], "Mo": [2.41, 2.55, 2.64], "Si": [2.62, 2.62]}, "next_atom_beyond_those_A": 2.92, "Voronoi_volume_A3": 15.0, "Bader_charge_e": 0.21, "moment_muB": 0.0}, "top_over_the_lowest_form_eV": {"r²SCAN": 1.33}}, {"hop": 2, "between_forms": ["E", "D"], "atoms_that_move_A": [["Ni", 1.84], ["Mo", 1.27]], "Ni_at_the_top": {"height_A": -1.16, "neighbours_A": {"Si": [2.29], "Mo": [2.46, 2.53, 2.55, 2.6, 2.6]}, "next_atom_beyond_those_A": 2.97, "Voronoi_volume_A3": 15.2, "Bader_charge_e": -0.51, "moment_muB": 0.0}, "top_over_its_two_ends_eV": {"r²SCAN": [0.42, 0.78]}, "top_over_the_lowest_form_eV": {"r²SCAN": 1.4}}, {"hop": 3, "between_forms": ["C", "F"], "atoms_that_move_A": [["Ni", 3.76], ["Mo", 1.07]], "Ni_at_the_top": {"height_A": -1.19, "neighbours_A": {"Si": [2.19], "Mo": [2.24, 2.26, 2.37, 2.41]}, "next_atom_beyond_those_A": 2.8, "Voronoi_volume_A3": 13.8, "Bader_charge_e": -0.89, "moment_muB": 0.0}, "top_over_its_two_ends_eV": {"r²SCAN": [1.69, 1.07]}, "top_over_the_lowest_form_eV": {"r²SCAN": 2.12}}], "lowest_route_along_[-111]": {"highest_hop": 2, "migration_barrier_eV": {"r²SCAN": 1.4, "PBEsol": 1.42, "RPBE": 1.19}}, "lowest_route_along_[1-12]": {"highest_hop": 3, "migration_barrier_eV": {"r²SCAN": 2.12, "PBEsol": 2.25, "RPBE": 2.03}}}], "result": {"in the perfect crystal": {"carried_in_r²SCAN_by": "Ni in place of Mo, with one Mo vacancy", "activation_energy_eV": {"r²SCAN": 4.04, "PBEsol": 3.87, "RPBE": 3.63}}, "along [-111]": {"carried_in_r²SCAN_by": "Ni as an interstitial, or on a site beside an interstitial Mo atom", "activation_energy_eV": {"r²SCAN": 1.59, "PBEsol": 1.7, "RPBE": 1.47}}, "along [1-12]": {"carried_in_r²SCAN_by": "Ni as an interstitial, or on a site beside an interstitial Mo atom", "activation_energy_eV": {"r²SCAN": 2.31, "PBEsol": 2.54, "RPBE": 2.31}}, "segregation_energy_eV_negative_if_bound": {"r²SCAN": -0.79, "PBEsol": -0.7, "RPBE": -0.68}, "easiest_top_over_the_lowest_state_in_the_perfect_crystal_eV": {"r²SCAN": 0.8, "PBEsol": 1.0, "RPBE": 0.79}, "easiest_direction_less_the_perfect_crystal_eV": {"r²SCAN": -2.45, "PBEsol": -2.16, "RPBE": -2.15}, "agreement": "The methods agree on the sign. In r²SCAN, PBEsol and RPBE the activation energy is lower along the interface. They span 0.30 eV, or 12% of the largest.", "with_the_segregation_energy_counted": {"about": "That difference plus the segregation energy is the change in the activation energy of the flux of Ni, while it's dilute and in equilibrium with the perfect crystal. A strongly bound one soon fills its sites, and then gains less.", "easiest_direction_less_the_perfect_crystal_eV": {"r²SCAN": -3.24, "PBEsol": -2.87, "RPBE": -2.84}, "agreement": "The methods agree on the sign. In r²SCAN, PBEsol and RPBE that flux has a lower activation energy along the interface. They span 0.40 eV, or 12% of the largest."}, "log10_rates": {"about": "The common logarithm of (kT/h) exp(−E/kT), per second, with that activation energy as E. The prefactor is assumed, and entropies and correlation are left out, so it may be off by a few powers of ten.", "at_100_C": {"easiest direction": {"r²SCAN": -8.6, "PBEsol": -10.1, "RPBE": -7.0, "spread": 3.1}, "perfect crystal": {"r²SCAN": -41.7, "PBEsol": -39.4, "RPBE": -36.1, "spread": 5.6}}, "at_400_C": {"easiest direction": {"r²SCAN": 1.2, "PBEsol": 0.4, "RPBE": 2.1, "spread": 1.7}, "perfect crystal": {"r²SCAN": -17.1, "PBEsol": -15.8, "RPBE": -14.0, "spread": 3.1}}}}, "structures": {"of": "Ni as an interstitial, or on a site beside an interstitial Mo atom, at the interface, relaxed in r²SCAN", "cell_A": [[-2.7286, 7.7175, 0.0], [-10.9142, 0.0, 0.0], [0.1092, -0.5503, 23.1472]], "interface_at_z_A": 11.57, "symbols": "Si Si Si Si Si Si Si Si Si Si C C C C C C C C C C Mo Mo Mo Mo Mo Mo Mo Mo Mo Mo Mo Mo Si Si Si Si Si Si Si Si Si Si C C C C C C C C C C Si Si Si Si Si Si Si Si Si Si C C C C C C C C C C Si Si Si Si Si Si Si Si Si Si C C C C C C C C C C Mo Mo Mo Mo Mo Mo Mo Mo Mo Mo Mo Mo Mo Mo Mo Mo Mo Mo Mo Mo Mo Mo Mo Mo Mo Mo Mo Mo Mo Mo Mo Mo Mo Mo Mo Mo Mo Mo Mo Mo Mo Mo Mo Mo Mo Mo Mo Mo Mo Mo Mo Mo Mo Mo Mo Mo Mo Mo Ni", "lowest_form_A": [[2.73, -4.57, 20.08], [2.73, -1.49, 20.02], [5.46, -6.15, 20.09], [5.44, -3.02, 20.08], [8.15, -7.68, 20.03], [8.19, -4.57, 20.08], [8.18, -1.49, 20.02], [10.92, -6.15, 20.09], [10.9, -3.02, 20.08], [2.69, -7.68, 20.03], [3.64, -3.02, 20.58], [6.36, -7.69, 20.55], [6.38, -4.57, 20.77], [6.39, -1.48, 20.67], [9.07, -6.13, 20.8], [9.09, -3.02, 20.58], [11.82, -7.69, 20.55], [11.84, -4.57, 20.77], [0.93, -1.48, 20.67], [3.62, -6.13, 20.8], [1.3, -2.69, 22.59], [3.32, -7.82, 22.62], [2.3, -5.28, 22.69], [4.06, -2.7, 22.7], [6.01, -7.83, 22.69], [5.06, -5.27, 22.64], [6.76, -2.69, 22.59], [8.78, -7.82, 22.62], [7.76, -5.28, 22.69], [9.51, -2.7, 22.7], [11.47, -7.83, 22.69], [10.52, -5.27, 22.64], [2.67, -7.7, 12.54], [2.66, -4.59, 12.54], [2.62, -1.44, 12.45], [5.42, -6.11, 12.53], [5.37, -2.99, 12.53], [8.16, -7.65, 12.6], [8.12, -4.59, 12.56], [8.13, -1.51, 12.55], [10.88, -6.15, 12.58], [10.82, -3.07, 12.64], [3.59, -6.14, 13.13], [3.55, -3.0, 13.11], [6.32, -7.65, 13.16], [6.3, -4.56, 13.16], [6.32, -1.48, 13.18], [9.06, -6.12, 13.18], [9.02, -3.06, 13.21], [11.78, -7.69, 13.18], [11.78, -4.61, 13.19], [0.85, -1.5, 13.2], [0.87, -1.5, 15.07], [3.6, -6.13, 15.03], [3.59, -3.02, 15.02], [6.33, -7.66, 15.05], [6.32, -4.57, 15.04], [6.33, -1.49, 15.07], [9.06, -6.12, 15.08], [9.04, -3.04, 15.09], [11.79, -7.68, 15.07], [11.79, -4.59, 15.08], [4.52, -7.66, 15.65], [4.5, -4.57, 15.64], [4.52, -1.49, 15.65], [7.24, -6.12, 15.66], [7.24, -3.04, 15.67], [9.98, -7.66, 15.66], [9.98, -4.58, 15.68], [9.98, -1.5, 15.67], [12.7, -6.13, 15.66], [1.79, -3.05, 15.66], [1.8, -3.04, 17.55], [4.53, -7.66, 17.55], [4.52, -4.57, 17.56], [4.52, -1.5, 17.55], [7.25, -6.12, 17.56], [7.25, -3.04, 17.56], [9.99, -7.67, 17.55], [9.98, -4.58, 17.58], [9.98, -1.5, 17.57], [12.71, -6.13, 17.57], [2.71, -1.5, 18.12], [5.43, -6.11, 18.18], [5.45, -3.04, 18.17], [8.18, -7.66, 18.15], [8.16, -4.59, 18.18], [8.16, -1.5, 18.12], [10.89, -6.11, 18.18], [10.92, -3.04, 18.17], [2.73, -7.66, 18.15], [2.71, -4.59, 18.18], [11.29, -3.42, 1.7], [10.4, -0.86, 1.72], [12.23, -5.99, 1.68], [3.1, -3.44, 1.67], [2.19, -0.87, 1.7], [4.04, -6.01, 1.71], [5.83, -3.42, 1.7], [4.95, -0.85, 1.72], [6.77, -5.99, 1.68], [8.55, -3.44, 1.66], [7.64, -0.87, 1.7], [9.5, -6.01, 1.71], [10.39, -4.72, 3.9], [9.48, -2.14, 3.92], [11.3, -7.29, 3.93], [2.2, -4.73, 3.92], [1.3, -2.16, 3.91], [3.11, -7.29, 3.92], [4.93, -4.72, 3.9], [4.03, -2.15, 3.93], [5.84, -7.3, 3.93], [7.66, -4.72, 3.91], [6.76, -2.15, 3.91], [8.56, -7.3, 3.9], [9.47, -5.99, 6.13], [8.58, -3.45, 6.11], [7.65, -0.86, 6.1], [12.21, -6.0, 6.13], [11.3, -3.45, 6.13], [10.4, -0.86, 6.12], [4.0, -6.0, 6.14], [3.14, -3.45, 6.14], [2.2, -0.86, 6.12], [6.76, -6.0, 6.1], [5.84, -3.45, 6.15], [4.95, -0.88, 6.12], [8.57, -7.31, 8.33], [7.69, -4.76, 8.4], [6.77, -2.23, 8.38], [11.24, -7.24, 8.34], [10.38, -4.7, 8.4], [9.48, -2.11, 8.31], [3.08, -7.34, 8.43], [2.25, -4.73, 8.42], [1.34, -2.22, 8.3], [5.81, -7.26, 8.24], [4.94, -4.75, 8.41], [4.08, -2.1, 8.41], [8.81, -3.13, 10.55], [3.52, -3.19, 10.6], [6.26, -1.38, 10.65], [0.22, -1.9, 10.51], [6.9, -7.19, 10.5], [11.94, -7.79, 10.63], [9.26, -6.02, 10.58], [3.64, -6.08, 10.61], [6.32, -4.47, 10.68], [11.74, -4.56, 10.68], [2.3, -0.85, 10.24]], "top_of_the_easiest_route_A": [[2.73, -4.57, 20.08], [2.73, -1.49, 20.02], [5.46, -6.15, 20.09], [5.44, -3.02, 20.08], [8.15, -7.68, 20.03], [8.19, -4.57, 20.08], [8.18, -1.49, 20.02], [10.92, -6.15, 20.09], [10.9, -3.02, 20.08], [2.69, -7.68, 20.03], [3.64, -3.02, 20.58], [6.36, -7.69, 20.55], [6.38, -4.57, 20.77], [6.39, -1.48, 20.67], [9.07, -6.13, 20.8], [9.09, -3.02, 20.58], [11.82, -7.69, 20.55], [11.84, -4.57, 20.77], [0.93, -1.48, 20.67], [3.62, -6.13, 20.8], [1.3, -2.69, 22.59], [3.32, -7.82, 22.62], [2.3, -5.28, 22.69], [4.06, -2.7, 22.7], [6.01, -7.83, 22.69], [5.06, -5.27, 22.64], [6.76, -2.69, 22.59], [8.78, -7.82, 22.62], [7.76, -5.28, 22.69], [9.51, -2.7, 22.7], [11.47, -7.83, 22.69], [10.52, -5.27, 22.64], [2.66, -7.73, 12.59], [2.64, -4.66, 12.57], [2.61, -1.6, 12.61], [5.43, -6.21, 12.56], [5.35, -3.1, 12.64], [8.14, -7.78, 12.52], [8.05, -4.68, 12.53], [8.03, -1.59, 12.49], [10.86, -6.21, 12.59], [10.8, -3.12, 12.54], [3.59, -6.2, 13.15], [3.54, -3.13, 13.22], [6.31, -7.77, 13.17], [6.28, -4.66, 13.24], [6.29, -1.57, 13.25], [9.02, -6.21, 13.16], [8.99, -3.13, 13.13], [11.75, -7.76, 13.16], [11.75, -4.65, 13.17], [0.81, -1.58, 13.2], [0.85, -1.55, 15.08], [3.59, -6.18, 15.06], [3.57, -3.1, 15.1], [6.32, -7.74, 15.07], [6.31, -4.64, 15.1], [6.32, -1.55, 15.1], [9.04, -6.18, 15.06], [9.02, -3.1, 15.04], [11.76, -7.73, 15.05], [11.76, -4.63, 15.06], [4.5, -7.72, 15.65], [4.5, -4.64, 15.69], [4.5, -1.56, 15.69], [7.23, -6.19, 15.68], [7.24, -3.1, 15.68], [9.97, -7.7, 15.67], [9.95, -4.63, 15.66], [9.95, -1.55, 15.66], [12.69, -6.18, 15.65], [1.76, -3.1, 15.68], [1.78, -3.07, 17.56], [4.52, -7.7, 17.55], [4.51, -4.61, 17.58], [4.52, -1.53, 17.57], [7.24, -6.16, 17.57], [7.25, -3.08, 17.56], [9.98, -7.69, 17.56], [9.97, -4.61, 17.57], [9.97, -1.53, 17.56], [12.7, -6.15, 17.56], [2.7, -1.52, 18.13], [5.42, -6.14, 18.19], [5.45, -3.07, 18.18], [8.18, -7.69, 18.16], [8.16, -4.62, 18.18], [8.16, -1.52, 18.13], [10.88, -6.13, 18.18], [10.9, -3.07, 18.17], [2.72, -7.69, 18.15], [2.7, -4.62, 18.18], [11.3, -3.39, 1.7], [10.42, -0.82, 1.71], [12.24, -5.96, 1.67], [3.1, -3.41, 1.66], [2.2, -0.84, 1.7], [4.05, -5.98, 1.71], [5.84, -3.39, 1.69], [4.96, -0.82, 1.7], [6.78, -5.96, 1.67], [8.56, -3.41, 1.66], [7.66, -0.84, 1.7], [9.51, -5.98, 1.71], [10.42, -4.65, 3.89], [9.51, -2.07, 3.92], [11.33, -7.23, 3.92], [2.22, -4.66, 3.9], [1.33, -2.09, 3.91], [3.13, -7.23, 3.9], [4.95, -4.66, 3.88], [4.05, -2.08, 3.91], [5.86, -7.24, 3.91], [7.69, -4.65, 3.9], [6.78, -2.09, 3.89], [8.6, -7.22, 3.89], [9.51, -5.9, 6.1], [8.63, -3.32, 6.1], [7.7, -0.76, 6.11], [12.25, -5.91, 6.12], [11.34, -3.35, 6.12], [10.44, -0.77, 6.13], [4.04, -5.91, 6.12], [3.16, -3.35, 6.11], [2.24, -0.77, 6.1], [6.78, -5.9, 6.08], [5.89, -3.33, 6.11], [4.97, -0.76, 6.1], [8.57, -7.13, 8.29], [7.76, -4.56, 8.27], [6.89, -2.01, 8.32], [11.31, -7.1, 8.33], [10.42, -4.57, 8.35], [9.58, -1.98, 8.41], [3.11, -7.23, 8.43], [2.29, -4.61, 8.36], [1.42, -2.06, 8.37], [5.83, -7.14, 8.27], [4.96, -4.62, 8.3], [4.14, -2.01, 8.32], [8.9, -3.16, 10.6], [3.25, -3.18, 10.52], [6.78, -5.69, 10.36], [0.62, -1.52, 10.66], [6.25, -8.24, 10.52], [11.95, -7.83, 10.64], [9.4, -6.03, 10.49], [3.76, -6.06, 10.6], [5.95, -3.36, 10.3], [11.76, -4.66, 10.62], [5.97, -0.77, 10.41]]}, "run_times": ["search for forms and paths on the learned potential PET-MAD, 23 runs (127 to 151 atoms): 1 to 3,895 s each on 8 vCPUs (AMD EPYC, AMD EPYC 9755, Intel Xeon).", "search for forms and paths on the learned potential PET-MAD, 3 runs (129 to 151 atoms): 2 to 6,215 s each on 16 vCPUs (AMD EPYC 9755).", "force constants on the learned potential PET-MAD, from which DFT's optimiser starts, 13 runs (150 to 151 atoms): 43 to 294 s each on 8 vCPUs (AMD EPYC 9755).", "r²SCAN relaxations of forms, paths and saddles in the DFT code, 16 runs (150 to 151 atoms): 22 to 249 s each on one H100.", "r²SCAN single point, with a search for lower electronic states, in the DFT code, 20 runs (127 to 151 atoms): 25 to 56 s each on one H100.", "PBEsol stresses of the perfect crystal, for its lattice, in the DFT code (1 atoms): 5 s on 16 vCPUs (AMD EPYC).", "PBEsol single point, with a search for lower electronic states, in the DFT code, 9 runs (127 to 151 atoms): 21 to 32 s each on one H100.", "RPBE stresses of the perfect crystal, for its lattice, in the DFT code (1 atoms): 4 s on 16 vCPUs (AMD EPYC).", "RPBE single point, with a search for lower electronic states, in the DFT code, 9 runs (127 to 151 atoms): 16 to 28 s each on one H100.", "PBEsol single point, with a search for lower electronic states, in the DFT code, 2 runs (128 to 150 atoms): 23 to 24 s each on one H200.", "RPBE single point, with a search for lower electronic states, in the DFT code, 2 runs (128 to 150 atoms): 18 to 21 s each on one H200.", "r²SCAN relaxations of forms, paths and saddles in the DFT code, 12 runs (127 to 129 atoms): 460 to 16,765 s each on 16 vCPUs (AMD EPYC, AMD EPYC 9755, Intel Xeon, Intel Xeon 6975P-C, Intel Xeon Platinum 8488C).", "r²SCAN relaxations of forms, paths and saddles in the DFT code, in which at least one calculation stopped for want of memory: 6,796 s on 16 vCPUs (Intel Xeon 6975P-C).", "r²SCAN relaxations of forms, paths and saddles in the DFT code (129 atoms): 4,226 s on 32 vCPUs (AMD EPYC 9755).", "r²SCAN single point, with a search for lower electronic states, in the DFT code (128 atoms): 445 s on 16 vCPUs (Intel Xeon)."]}